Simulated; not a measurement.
{"formula": "LiAsSe2", "space_group": "Cc", "property": "spontaneous polarisation and its reversal", "method": {"name": "r²SCAN, with a search for a non-polar structure from which the Berry phase could be followed, at 0 K", "program": "The DFT code, with our own scripts for that search", "known_error": "In our tests on eight crystals a second program repeated the reference's energy within about 4 meV per atom, but those references all had sound paths to their crystals, and lay less than 200 meV per atom above them."}, "notes": ["The reference was relaxed with its symmetry held, and is given with its own axes, origin and order of sites."], "caution": "Some of these results are doubtful; see the notes after them.", "values": {"spontaneous_polarisation_μC_per_cm2": null, "switching_barrier_upper_bound_meV_per_atom": null, "polar_well_depth_upper_bound_meV_per_atom": null, "ideal_switching_field_upper_bound_MV_per_cm": null, "reference_energy_above_the_crystal_meV_per_atom": 118, "reference_structure": {"space_group": "Imma", "cell": {"a": 5.541, "b": 10.551, "c": 5.73}, "sites": [["Li", "4a", 0, 0, 0], ["As", "4e", 0, 0.25, 0.4516], ["Se", "4b", 0, 0, 0.5], ["Se", "4e", 0, 0.25, 0.0316]]}}, "structure": {"cell": {"a": 12.48, "b": 5.612, "c": 5.637, "beta": 112.72}, "sites": [["Li", "4a", 0, 0.2323, 0], ["As", "4a", 0.2155, 0.283, 0.6711], ["Se", "4a", 0.0136, 0.2634, 0.5193], ["Se", "4a", 0.2574, 0.2869, 0.2768]], "relaxed_in": "r²SCAN", "starting_structure": "a measured one from the Crystallography Open Database"}, "ground_state": {"method": "r²SCAN", "program": "dft", "energy_above_hull_meV_per_atom": 0, "magnetic_order": "none"}, "notes_on_the_results": {"notes": ["No polarisation or barrier is given. The reference is a non-polar structure halfway to the reversed crystal, but it has no gap, or one under 0.15 eV, in r²SCAN (whose gaps are usually too narrow). Each atom is taken straight to a nearby place of its kind in the reversed copy, so routes on which a group turns far, and most on which layers slide, aren't tried.", "Another reference, in space group P4/mmm, lies 145 meV per atom above the crystal. It gives no polarisation, since it has no gap, or one under 0.15 eV, in r²SCAN (whose gaps are usually too narrow).", "With no path to it, a reference this high says little of how firmly the crystal is polar, and no depth is given for the polar well.", "The search went on to far references, which take a large shear, or a shift of over 1.2 Å for some atom or 0.56 Å as a root mean square, but any that DFT was given couldn't be relaxed, or changed too far as it relaxed.", "The remaining notes are on the crystal's structure and ground state.", "Learned potentials relaxed some other structures of this formula and put them higher, and DFT didn't calculate them, so one may still be lower.", "At its size, the gap in r²SCAN is typically 20 to 40% too narrow, by our tests, and can be under half the real one."]}, "run_times": {"this_property": ["r²SCAN relaxation, 3 runs (8 atoms): from 12 s (48 k-points, 6 steps) to 16 s (54 k-points, 6 steps) on 4 vCPUs (AMD EPYC), summing to 44 s.", "r²SCAN relaxation, 8 runs (8 atoms): from 11 s (245 k-points, 5 steps) to 32 s (600 k-points, 5 steps) on 16 vCPUs (AMD EPYC), summing to 2.7 min.", "The learned potential PET-OMat, screening of polarisation-switching paths (8 atoms, 2 paths): 16 s on 4 vCPUs (Intel Xeon).", "r²SCAN single point (8 atoms, 240 k-points): 15 s on 4 vCPUs (AMD EPYC).", "Together these used 48 vCPU-minutes."]}}